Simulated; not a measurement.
{"formula": "CrMnRh2", "space_group": "Cmmm", "property": "magnetocrystalline anisotropy and orbital moments", "method": {"name": "r²SCAN with spin–orbit coupling, in the projected form, by second variation, summed by tetrahedra", "program": "dft", "known_error": "On 20 ferromagnetic metals in our tests, given their measured structures and orders, it had the measured easy direction for 16 and the anisotropy constant within a factor of two for 10, but another order can reverse its sign. r²SCAN has no unique form for spins that can tilt. On 60 random magnets with small cells, in the DFT code but with smearing, older PAW data and coarser k-meshes, the spin–orbit part in its multicollinear form, which we trust less, differed from the projected form's by a median of 21%, and had the other sign for 6. In the projected form, second variation came within 10% of self-consistent runs for 56 of the 58 of those that had both."}, "notes": ["In the calculated order, spins are opposed in all of the Cr–Mn pairs at 2.73 Å and in all of the Cr–Cr pairs at 2.74 Å. The real crystal's pattern can be another.", "The anisotropy is for 0 K, and includes the dipolar energy. We haven't tested the orbital moments against measurements.", "The remaining notes are on the crystal's structure and ground state.", "r²SCAN can give a metal moments that are too large, or that the real one lacks, and can choose the wrong order."], "caution": "Some of these results are doubtful; see the notes after them.", "structure": {"cell": {"a": 5.466, "b": 7.273, "c": 2.736}, "sites": [["Cr", "2a", 0, 0, 0], ["Mn", "2b", 0.5, 0, 0], ["Rh", "4f", 0.25, 0.25, 0.5]], "relaxed_in": "r²SCAN", "starting_structure": "a calculated one from the Alexandria database"}, "values": {"anisotropy_constant_MJ_per_m3": 0.039, "anisotropy_energy_meV_per_magnetic_atom": 0.0066, "hard_axis": "b", "direction_is_clear_of_the_k_point_error": false, "orbital_moments_μB": {"spins along c": {"Cr": 0.013, "Mn": 0.021}, "spins along a": {"Cr": 0.011, "Mn": 0.023}}}, "ground_state": {"method": "r²SCAN", "program": "dft", "energy_above_hull_meV_per_atom": null, "magnetic_order": "antiferromagnetic"}, "notes_on_the_results": {"notes": ["Spin–orbit coupling is added to the collinear state by second variation. In r²SCAN the spin moments within atomic spheres are Cr ±2.95, Mn ±3.63 μB. The magnetic atoms are taken to be those of Cr and Mn.", "The easiest direction comes out as c. Spins along a cost 0.0066 meV per magnetic atom more, and along b, the hardest, 0.2747. The barrier between the first two is K = 0.039 MJ/m³, to within about 0.049 from the k-points and how they are summed. K is too near its error, so which direction is easier isn't settled.", "In meV per magnetic atom, the energy along a less that along c is made of +0.0062 from spin–orbit coupling in second variation with smearing, +0.0012 from removing the smearing and −0.0007 from the dipolar fields between the atoms (without a sample's shape). Half the change in each element's spin–orbit energy is Cr +0.0042, Mn −0.0159, Rh +0.0171. That splits what two elements cause together equally between them, and would add up to the first part if second order were exact.", "Orbital moments are means over a site's atoms, projected on orthogonalised (Löwdin) atomic orbitals, in second variation, and positive where parallel to the atom's spin.", "The elements' parts nearly cancel, so second variation may be far off a self-consistent result.", "The dipolar part is summed over the spin density of the run without spin–orbit coupling. It leaves out each atom's field on itself, taking an atom to be all the points that lie nearest to it. With touching spheres as the atoms, it would be −0.0006 meV per magnetic atom, in place of −0.0007.", "In its projected form, r²SCAN sees the spin density only along the direction that is being tested, so a tilt of the spins away from that direction has no exchange field.", "The finest k-mesh has 2,744 points. The directions' energies are summed on it by tetrahedra, which have no smearing but converge more slowly with the k-mesh. The density, the spin and orbital moments and the elements' shares have a Gaussian smearing of 0.1 eV. The PAW data and the cutoff, of 528 eV, are the defaults of the DFT code.", "The remaining notes are on the crystal's structure and ground state.", "The energy above the hull isn't given."]}, "run_times": {"this_property": ["r²SCAN single point (8 atoms, 7×7×7 k-mesh, spin-polarised): 32 s on 4 vCPUs (Intel Xeon).", "NumPy and SciPy, dipolar sum over the spin density: 6 s on 4 vCPUs (Intel Xeon).", "r²SCAN single point with force-theorem magnetic anisotropy, continued from the converged state (8 atoms, 7×7×7 k-mesh, 14×14×14 k-mesh for the non-self-consistent bands, spin-polarised): 4.1 min on 4 vCPUs (Intel Xeon).", "Together these used 19 vCPU-minutes."]}}